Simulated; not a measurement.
{"formula": "BaMn3(PO4)3", "space_group": "Imma", "property": "a calculation that gave no result", "of": {"calculation": "magnetocrystalline anisotropy", "settings": {"functional": "r2SCAN", "self-consistent": false}}, "method": {"name": "magnetocrystalline anisotropy, for the crystal as relaxed in r²SCAN+U (U = 1.7 eV on Mn)", "program": "dft"}, "notes": ["The remaining notes are on the crystal's structure and ground state.", "In our tests on oxides of divalent Mn or Ni, the gap in r²SCAN with a U was mostly too narrow, by up to 1.8 eV.", "r²SCAN+U can choose the wrong magnetic order, or give one to a crystal that really has none."], "caution": "The crystal's structure or ground state is in some doubt; see the notes after the results.", "structure": {"cell": {"a": 10.407, "b": 14.005, "c": 6.729}, "sites": [["Ba", "4e", 0, 0.25, 0.3871], ["Mn", "4a", 0, 0, 0], ["Mn", "8g", 0.25, 0.6322, 0.25], ["P", "4e", 0, 0.25, 0.8995], ["P", "8g", 0.25, 0.0707, 0.25], ["O", "8h", 0, 0.1598, 0.0263], ["O", "8i", 0.1183, 0.25, 0.7581], ["O", "16j", 0.1381, 0.0018, 0.7999], ["O", "16j", 0.2113, 0.1304, 0.4287]], "relaxed_in": "r²SCAN+U (U = 1.7 eV on Mn)", "starting_structure": "a measured one from the Crystallography Open Database"}, "ground_state": {"method": "r²SCAN+U", "program": "dft", "energy_above_hull_meV_per_atom": 0, "magnetic_order": "ferromagnetic", "kind_of_order_is_decided_in_this_method": false}, "notes_on_the_results": {"notes": ["The anisotropy is not settled, since the spins' response to spin–orbit coupling comes out unstable. An unstable response may be the method's fault, or the calculated collinear order may be no minimum.", "The remaining notes are on the crystal's structure and ground state.", "The magnetic order is undecided, since the lowest states are too close to rank with confidence.", "The gap depends on the order: in r²SCAN+U and on the same k-points, another state, with opposed spins and no net moment, has a gap that is 0.09 eV wider."]}, "run_times": {"this_calculation": ["r²SCAN single point with force-theorem magnetic anisotropy, stopped by an error, 3 runs (38 atoms, 45 k-points, spin-polarised): 93 s to 2.9 min each on 16 vCPUs (AMD EPYC), summing to 6.0 min."]}}